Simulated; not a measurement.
{"formula": "KClF6", "space_group": "R-3", "property": "spin–orbit splittings at the band edges", "method": {"name": "r²SCAN with spin–orbit coupling", "program": "dft", "known_error": "In our tests on 11 semiconductors with no atom heavier than tellurium, r²SCAN's split-off energies were typically 5% under the measured ones (in Carrier and Wei, arXiv:cond-mat/0403409), while its gaps are usually too narrow, and its spin splittings have had only one test against measurement (Sakano et al., arXiv:1205.3005)."}, "notes": ["The bands, and so the gap, were made self-consistent with spin–orbit coupling, with no atom moved.", "The crystal has an inversion, which with time reversal keeps every level twofold, so no band's spins are split.", "Coordinates of k are in the reciprocal axes of the conventional cell.", "The remaining notes are on the crystal's structure and ground state.", "The gap of a halide in r²SCAN is typically 25 to 35% too narrow, by our tests."], "structure": {"cell": {"a": 7.396, "c": 7.11}, "sites": [["K", "3a", 0, 0, 0], ["Cl", "3b", 0, 0, 0.5], ["F", "18f", 0.0651, 0.2205, 0.6488]], "relaxed_in": "r²SCAN", "starting_structure": "a calculated one from the Alexandria database"}, "values": {"r²SCAN_gap_without_the_coupling_eV": 3.57, "r²SCAN_gap_with_the_coupling_eV": 3.56, "valence_top_at": "near k = (0.01, 0, 0.81)", "conduction_bottom_at": "near k = (0.01, 0.01, 0.71)", "valence_spin_splitting_meV": 0, "valence_spin_splitting_coefficient_α_eV_Å": 0, "conduction_spin_splitting_meV": 0, "conduction_spin_splitting_coefficient_α_eV_Å": 0}, "ground_state": {"method": "r²SCAN", "program": "dft", "energy_above_hull_meV_per_atom": 0, "magnetic_order": "none"}, "notes_on_the_results": {"notes": ["Without the coupling, neither edge is a threefold level that lies clear of the other bands, so no split-off energy is given."]}, "run_times": {"this_property": ["r²SCAN+SOC single point with band energies (8 atoms, 100 k-points, with a search for the band edges over many further k-points): 8 s on 16 vCPUs (AMD EPYC)."]}}